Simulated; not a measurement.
{"series": "Al–C pairs in conductors", "what_changes": "the host", "about": "These values are gathered from the members' own records, and the series may have further members that aren't given here. A pair of members is compared in the methods that have both. The methods disagree on it if two put it in opposite orders, each by more than any stated margin, and it's otherwise too close to tell if one is within that margin. Signs are counted likewise. A percentage is null where the mean size is within the margin. Agreement between methods doesn't show that they're right.", "quantities": [{"quantity": "the greatest binding energy among the forms calculated, positive where the two attract, in eV", "methods_and_checks": ["Plane-wave PAW DFT in VASP 6.6.1, at 0 K and with no zero-point energy, in one periodic supercell of the ideal crystal. The learned potential PET-MAD proposed starts, and r²SCAN relaxed them. PBEsol and RPBE are single points on those structures, scaled to each one's own volume, and might themselves prefer others. All three share r²SCAN's corrections for a denser k-mesh and for elastic images. Against five measured pairs of substitutional metals in Cu and Ag, r²SCAN's mean error is 0.03 eV (29%), and it missed our mark on their differences, so close members may be out of order. It binds six measured pairs with interstitial guests in Nb and Ta 8 to 80% too weakly, which met our mark for two interstitials, and missed it for an interstitial with a substitutional guest. Compounds haven't been checked. In three tests in Al and Cu, a larger cell moved r²SCAN's values by 0.001 to 0.08 eV (2 to 60%)."], "members": [{"member": "Cu, with Al (in place of Cu) and C (between the sites)", "note": "r²SCAN's are 4.04 Å apart. Its own record lists doubts.", "r²SCAN": 0.012, "PBEsol": 0.007, "RPBE": 0.024}, {"member": "Ir, with Al (in place of Ir) and C (between the sites)", "note": "r²SCAN's are 3.40 Å apart. Its own record lists doubts.", "r²SCAN": 0.172, "PBEsol": 0.17, "RPBE": 0.166}, {"member": "Mo, with Al (in place of Mo) and C (between the sites)", "note": "r²SCAN's are 1.90 Å apart. Its own record lists doubts.", "r²SCAN": 0.456, "PBEsol": 0.405, "RPBE": 0.347}, {"member": "NiSi, with Al (in place of Si) and C (off-centre in a vacancy of Ni)", "note": "r²SCAN's are 2.17 Å apart. Its own record lists doubts.", "r²SCAN": 0.29, "PBEsol": 0.259, "RPBE": 0.257}, {"member": "Rh, with Al (in place of Rh) and C (between the sites)", "note": "r²SCAN's are 3.36 Å apart.", "r²SCAN": 0.111, "PBEsol": 0.123, "RPBE": 0.113}, {"member": "Ru, with Al (in place of Ru) and C (between the sites)", "note": "r²SCAN's are 3.33 Å apart. Its own record lists doubts.", "r²SCAN": 0.176, "PBEsol": 0.17, "RPBE": 0.156}], "agreement": {"margin": 0.02, "all methods": {"on_each_member's_sign": {"agree": 5, "disagree": 0, "too_close_to_tell": 1}, "on_each_pair's_order": {"agree": 14, "disagree": 0, "too_close_to_tell": 1}}, "PBEsol against r²SCAN": {"on_each_member's_sign": {"agree": 5, "disagree": 0, "too_close_to_tell": 1}, "on_each_pair's_order": {"agree": 14, "disagree": 0, "too_close_to_tell": 1}, "mean_difference": -0.0138, "mean_absolute_difference_as_percent_of_the_mean_size": 8.8, "mean_absolute_difference_in_changes_between_members_as_percent_of_their_mean_size": 14.6}, "RPBE against r²SCAN": {"on_each_member's_sign": {"agree": 5, "disagree": 0, "too_close_to_tell": 1}, "on_each_pair's_order": {"agree": 14, "disagree": 0, "too_close_to_tell": 1}, "mean_difference": -0.0257, "mean_absolute_difference_as_percent_of_the_mean_size": 15.0, "mean_absolute_difference_in_changes_between_members_as_percent_of_their_mean_size": 26.2}}}, {"quantity": "the binding energy of the closest form calculated (r²SCAN's lowest of any within 0.15 Å of the least distance), positive where the two attract, in eV", "methods_and_checks": ["Plane-wave PAW DFT in VASP 6.6.1, at 0 K and with no zero-point energy, in one periodic supercell of the ideal crystal. The learned potential PET-MAD proposed starts, and r²SCAN relaxed them. PBEsol and RPBE are single points on those structures, scaled to each one's own volume, and might themselves prefer others. All three share r²SCAN's corrections for a denser k-mesh and for elastic images. Against five measured pairs of substitutional metals in Cu and Ag, r²SCAN's mean error is 0.03 eV (29%), and it missed our mark on their differences, so close members may be out of order. It binds six measured pairs with interstitial guests in Nb and Ta 8 to 80% too weakly, which met our mark for two interstitials, and missed it for an interstitial with a substitutional guest. Compounds haven't been checked. In three tests in Al and Cu, a larger cell moved r²SCAN's values by 0.001 to 0.08 eV (2 to 60%)."], "members": [{"member": "Cu, with Al (in place of Cu) and C (between the sites)", "note": "r²SCAN's are 1.98 Å apart. Its own record lists doubts.", "r²SCAN": -0.042, "PBEsol": -0.066, "RPBE": 0.024}, {"member": "Ir, with Al (in place of Ir) and C (between the sites)", "note": "r²SCAN's are 2.18 Å apart. Its own record lists doubts.", "r²SCAN": 0.035, "PBEsol": 0.019, "RPBE": 0.005}, {"member": "Mo, with Al (in place of Mo) and C (between the sites)", "note": "r²SCAN's are 1.90 Å apart. Its own record lists doubts.", "r²SCAN": 0.456, "PBEsol": 0.405, "RPBE": 0.347}, {"member": "NiSi, with Al (in place of Si) and C (off-centre in a vacancy of Ni)", "note": "r²SCAN's are 2.02 Å apart. Its own record lists doubts.", "r²SCAN": 0.242, "PBEsol": 0.239, "RPBE": 0.224}, {"member": "Rh, with Al (in place of Rh) and C (between the sites)", "note": "r²SCAN's are 2.17 Å apart.", "r²SCAN": -0.324, "PBEsol": -0.327, "RPBE": -0.317}, {"member": "Ru, with Al (in place of Ru) and C (between the sites)", "note": "r²SCAN's are 2.07 Å apart. Its own record lists doubts.", "r²SCAN": 0.099, "PBEsol": 0.083, "RPBE": 0.053}], "agreement": {"margin": 0.02, "all methods": {"on_each_member's_sign": {"agree": 4, "disagree": 1, "too_close_to_tell": 1}, "on_each_pair's_order": {"agree": 14, "disagree": 0, "too_close_to_tell": 1}}, "PBEsol against r²SCAN": {"on_each_member's_sign": {"agree": 5, "disagree": 0, "too_close_to_tell": 1}, "on_each_pair's_order": {"agree": 15, "disagree": 0}, "mean_difference": -0.0188, "mean_absolute_difference_as_percent_of_the_mean_size": 9.4, "mean_absolute_difference_in_changes_between_members_as_percent_of_their_mean_size": 6.3}, "RPBE against r²SCAN": {"on_each_member's_sign": {"agree": 4, "disagree": 1, "too_close_to_tell": 1}, "on_each_pair's_order": {"agree": 14, "disagree": 0, "too_close_to_tell": 1}, "mean_difference": -0.0217, "mean_absolute_difference_as_percent_of_the_mean_size": 23.0, "mean_absolute_difference_in_changes_between_members_as_percent_of_their_mean_size": 21.7}}}]}